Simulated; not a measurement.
{"formula": "VPt6Au", "space_group": "P4/mmm", "property": "magnetocrystalline anisotropy and orbital moments", "method": {"name": "r²SCAN with spin–orbit coupling, in the projected form, by second variation, summed by tetrahedra", "program": "dft", "known_error": "On 20 ferromagnetic metals in our tests, given their measured structures and orders, it had the measured easy direction for 16 and the anisotropy constant within a factor of two for 10, but another order can reverse its sign. r²SCAN has no unique form for spins that can tilt. On 60 random magnets with small cells, in the DFT code but with smearing, older PAW data and coarser k-meshes, the spin–orbit part in its multicollinear form, which we trust less, differed from the projected form's by a median of 21%, and had the other sign for 6. In the projected form, second variation came within 10% of self-consistent runs for 56 of the 58 of those that had both."}, "notes": ["In the calculated order, spins are opposed in all of the V–V pairs at 3.92 Å and in none at 5.54 Å. The real crystal's pattern can be another.", "With so heavy an element, second variation can be a third off a self-consistent result.", "The anisotropy is for 0 K, and includes the dipolar energy. We haven't tested the orbital moments against measurements.", "The remaining notes are on the crystal's structure and ground state.", "r²SCAN can give a metal moments that are too large, or that the real one lacks, and can choose the wrong order."], "caution": "The crystal's structure or ground state is in some doubt; see the notes after the results.", "values": {"anisotropy_constant_MJ_per_m3": -0.25, "anisotropy_energy_meV_per_magnetic_atom": -0.19, "easy_plane_at_right_angles_to": "c", "direction_is_clear_of_the_k_point_error": true, "orbital_moments_μB": {"spins along c": {"V": 0.072}, "spins along a": {"V": 0.083}}}, "structure": {"cell": {"a": 3.918, "c": 7.937}, "sites": [["V", "1a", 0, 0, 0], ["Pt", "1c", 0.5, 0.5, 0], ["Pt", "1d", 0.5, 0.5, 0.5], ["Pt", "4i", 0, 0.5, 0.2362], ["Au", "1b", 0, 0, 0.5]], "relaxed_in": "r²SCAN", "starting_structure": "a calculated one from the Alexandria database"}, "ground_state": {"method": "r²SCAN", "program": "dft", "energy_above_hull_meV_per_atom": 17, "magnetic_order": "antiferromagnetic", "kind_of_order_is_decided_in_this_method": false}, "notes_on_the_results": {"notes": ["Spin–orbit coupling is added to the collinear state by second variation. In r²SCAN the spin moments within atomic spheres are V ±1.19 μB.", "The spins lie in the plane at right angles to c. Along c they cost 0.189 meV per magnetic atom more, so K = −0.249 MJ/m³, to within about 0.110 from the k-points and how they are summed.", "In meV per magnetic atom, the energy along a less that along c is made of −0.121 from spin–orbit coupling in second variation with smearing, −0.071 from removing the smearing and +0.002 from the dipolar fields between the atoms (without a sample's shape). Half the change in each element's spin–orbit energy is V +0.059, Pt −0.079, Au −0.154. That splits what two elements cause together equally between them, and would add up to the first part if second order were exact. Here the shares add up to −0.174, which is far from it, so they are at best a rough guide to which element causes the anisotropy.", "Orbital moments are means over a site's atoms, projected on orthogonalised (Löwdin) atomic orbitals, in second variation, and positive where parallel to the atom's spin.", "The dipolar part is summed over the spin density of the run without spin–orbit coupling. It leaves out each atom's field on itself, taking an atom to be all the points that lie nearest to it.", "In its projected form, r²SCAN sees the spin density only along the direction that is being tested, so a tilt of the spins away from that direction has no exchange field.", "By the DFT code's own check, second variation's spin–orbit part may be off even in sign, through terms of higher order in the coupling or too coarse a k-mesh.", "The finest k-mesh has 3,969 points. The directions' energies are summed on it by tetrahedra, which have no smearing but converge more slowly with the k-mesh. The density, the spin and orbital moments and the elements' shares have a Gaussian smearing of 0.1 eV. The PAW data and the cutoff, of 627 eV, are the defaults of the DFT code.", "The remaining notes are on the crystal's structure and ground state.", "The magnetic order is undecided, since the lowest states are too close to rank with confidence."]}, "run_times": {"this_property": ["r²SCAN single point (16 atoms, 147 k-points, spin-polarised): 25 s on 8 vCPUs (Intel Xeon).", "NumPy and SciPy, dipolar sum over the spin density: 6 s on 8 vCPUs (Intel Xeon).", "r²SCAN single point with force-theorem magnetic anisotropy, continued from the converged state, 2 runs (16 atoms, 147 k-points, spin-polarised): 3.9 min (1,176-point k-mesh for the non-self-consistent bands) and 8.7 min (3,969-point k-mesh for the non-self-consistent bands) on 8 vCPUs (Intel Xeon).", "Together these used 1.7 vCPU-hours."]}}